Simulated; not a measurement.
{"material": "amorphous SiO₂/largely crystalline HfO₂ with an oxide layer of 75% Rb and 25% Nb", "family": "dipole layers between amorphous silica and largely crystalline hafnia", "design": {"dopant": "Nb", "codopant": "Rb", "share": 75}, "added_cations_1e14_per_cm2": {"Nb": 1.81, "Rb": 5.44}, "method": "Learned potentials made this structure. NEP89 quenched the two films, and PET-MAD relaxed them, and then, with every mass set to 25 u, melted the middle of the stack at 5000 K, held it at 3200 K for 4.5 ps, cooled it to 1400 K in 9 ps and then to 100 K, and relaxed it. r²SCAN at 500 eV (PAW, Γ point, dipole correction) then relaxed it for up to 12 steps, towards 0.12 eV/Å. Atoms tagged 0 stayed where the potentials put them, and those tagged 2 moved as one body. The undoped stacks' and crystalline oxides' values were calculated beforehand in the DFT code, with the same PAW files. A threshold shift is the vacuum step of a blank, which is the same stack with a layer of HfO₂, less this stack's.", "check_against_measurements": "This method missed its check: for six elements, differences between mean shifts were 0.32 V off, where 0.25 was allowed and predicting no change gives 0.44. That supports a large change's direction, and not its size. The other quantities are unchecked. No measured shift was compared for Nb. No measured shift was compared for Rb.", "limits": "There is no silicon channel, gate metal or fixed charge, and the layer was put at the interface by hand. The potentials have no explicit long-range electrostatics. PET-MAD's energies favour large dipoles more than r²SCAN's do, so it probably exaggerates differences between layers. The slab's free faces can set its gap. The melt's height is fixed by an assumed volume for each oxide, which the added thickness mostly repeats.", "note": "This is one small glass. Its step scatters from glass to glass by 0.6 to 1.2 V, depending on the layer, so only the mean of many is a prediction. A state's shares are as the DFT code divides it among the atoms, and another division would give other shares.", "zero_of_the_shifts": "The blank only adds HfO₂ to HfO₂, which should shift nothing, yet its vacuum step lies 0.26 ± 0.05 V from that of the stack with no layer, for an unknown cause. So the zero of these shifts is unsure by about that much, and those from the blank were mostly more negative than the measured ones.", "threshold_shift_of_all_cells_V": {"mean": -1.664, "standard_error": 0.115, "cells": 126, "mean_from_the_stack_with_no_layer": -1.396}, "r2SCAN": {"vacuum_step_hafnia_less_silica_eV": -0.164, "slab_gap_eV": 3.969, "highest_filled_state_shares": {"O": 0.95, "Si": 0.0, "Hf": 0.05, "Rb": 0.0, "Nb": 0.0}, "lowest_empty_state_shares": {"O": 0.39, "Si": 0.02, "Hf": 0.08, "Rb": 0.12, "Nb": 0.39}, "threshold_shift_V": -1.251, "largest_force_left_eV_per_angstrom": 0.06, "dopants": {"Nb": {"effective_coordination_number": 4.29, "oxygen_bond_angstrom": 1.893, "share_of_its_oxygens_on_Si": 0.2, "share_of_its_oxygens_on_Hf": 0.6}, "Rb": {"effective_coordination_number": 5.1, "oxygen_bond_angstrom": 2.901, "share_of_its_oxygens_on_Si": 0.46, "share_of_its_oxygens_on_Hf": 0.46}}, "Si_O_Si_bridges": 46, "oxygens_on_one_Si": 4, "O_O_bonds": 0}, "structure_from_the_learned_potentials": {"cell_angstrom": [10.5, 10.5, 29.0], "elements": "O O O O O Si Si O Si Si Si O Si Si O O O Si O Si Si O O Si Si Si O O O O O Si O O O O O O O O Si O O O Si O O O O O O O O Si O O O Si Si O Si Si Si O Si O Si O O O O O Hf O O O Hf O Hf O O O O O O O Hf O O O Hf Hf O O O O Hf O O O O O O Hf Hf O Hf O Hf O O Hf O O Hf Hf O O Hf O Hf O Hf O Hf O Hf O O Hf O Hf O O Hf O O O O O O O Hf Hf O O Rb Nb O O Rb O Nb Rb O O Rb O Rb Rb", "tags": "1010110000001111001011010011000100110011101000010101110010110100101101102112222212121122122122212121111111122221112221122112111222121212212112111111111111111111", "positions_angstrom": [[9.286, 4.573, 10.097], [6.463, 9.793, 5.037], [8.378, 5.872, 12.065], [7.145, 3.904, 5.418], [5.757, 5.323, 12.224], [9.302, 0.795, 8.753], [5.062, 9.721, 5.875], [4.737, 3.018, 5.961], [2.286, 0.317, 5.954], [1.471, 7.931, 7.223], [6.609, 5.971, 8.31], [3.157, 4.156, 7.691], [2.056, 5.612, 11.588], [9.498, 4.693, 11.727], [1.097, 8.026, 8.805], [3.129, 4.64, 12.337], [5.326, 6.929, 7.935], [5.747, 4.28, 6.152], [2.383, 7.08, 12.203], [3.699, 2.698, 7.151], [0.672, 9.13, 9.894], [3.906, 0.942, 10.883], [3.79, 0.089, 5.318], [4.673, 4.124, 12.309], [8.681, 3.822, 5.986], [6.807, 9.943, 8.304], [9.859, 9.996, 9.528], [4.336, 8.887, 10.941], [4.597, 8.189, 5.765], [6.177, 4.528, 7.703], [0.676, 4.201, 8.33], [3.989, 2.253, 9.952], [8.748, 3.639, 7.605], [8.982, 10.395, 5.098], [0.53, 5.286, 11.966], [6.795, 5.877, 9.886], [1.889, 9.407, 6.666], [8.011, 6.479, 7.589], [9.766, 2.146, 9.507], [7.666, 0.792, 8.72], [2.15, 4.253, 8.961], [4.516, 2.015, 8.369], [4.895, 3.234, 10.932], [9.978, 0.842, 7.314], [9.97, 1.032, 5.698], [5.452, 10.163, 7.414], [8.366, 7.775, 5.275], [2.504, 2.917, 9.837], [2.732, 6.909, 6.971], [0.694, 8.102, 13.996], [0.962, 0.732, 5.09], [2.796, 8.395, 15.79], [2.428, 9.661, 12.545], [1.406, 8.342, 12.591], [9.45, 2.54, 5.339], [2.49, 1.681, 6.828], [6.529, 7.686, 11.809], [7.912, 9.303, 5.616], [5.965, 9.107, 11.218], [6.573, 9.181, 9.683], [9.066, 6.73, 6.33], [6.915, 6.178, 11.459], [4.341, 6.862, 6.626], [4.889, 5.607, 5.721], [3.196, 10.009, 11.107], [9.337, 5.275, 5.648], [9.743, 3.654, 8.875], [6.253, 10.204, 12.285], [0.046, 7.358, 6.66], [2.32, 5.507, 9.978], [9.298, 3.416, 12.593], [7.828, 9.237, 7.25], [9.583, 9.411, 22.423], [1.546, 5.95, 19.91], [5.291, 2.367, 16.437], [0.196, 0.662, 22.144], [6.915, 7.661, 23.514], [5.763, 2.411, 23.953], [4.324, 2.41, 22.434], [2.955, 9.403, 23.896], [9.309, 9.456, 20.232], [0.511, 5.912, 23.959], [1.548, 2.429, 20.195], [5.764, 5.915, 23.953], [5.346, 5.644, 16.248], [9.281, 0.777, 18.306], [6.916, 4.162, 23.519], [2.954, 5.906, 23.907], [4.048, 0.569, 18.33], [0.197, 4.16, 22.147], [9.58, 2.412, 22.426], [2.685, 7.677, 19.786], [2.918, 0.66, 21.948], [5.444, 4.16, 22.138], [2.955, 2.402, 23.912], [4.06, 9.399, 20.316], [9.582, 5.912, 22.422], [4.058, 4.14, 18.34], [0.512, 2.409, 23.963], [1.287, 4.062, 18.239], [6.811, 2.403, 19.99], [4.072, 2.382, 20.244], [9.315, 5.876, 20.221], [5.334, 2.382, 18.561], [0.101, 5.884, 18.469], [4.087, 7.685, 18.348], [0.064, 9.509, 18.568], [5.445, 7.658, 22.128], [4.326, 5.908, 22.433], [2.921, 7.648, 21.948], [8.202, 2.415, 23.891], [7.939, 7.633, 19.786], [6.534, 0.542, 18.238], [4.064, 5.905, 20.236], [1.664, 7.657, 23.533], [1.662, 4.156, 23.539], [8.171, 4.161, 21.934], [1.338, 7.789, 18.112], [5.304, 5.897, 18.471], [8.171, 0.666, 21.934], [6.912, 0.662, 23.517], [6.773, 5.907, 19.927], [2.68, 0.676, 19.825], [8.202, 9.412, 23.884], [2.698, 4.176, 19.803], [9.309, 2.44, 20.314], [7.909, 0.648, 19.811], [2.919, 4.149, 21.955], [0.512, 9.409, 23.96], [4.328, 9.408, 22.425], [6.544, 4.125, 18.145], [1.664, 0.658, 23.535], [1.284, 0.79, 18.255], [0.199, 7.662, 22.139], [7.917, 4.177, 19.747], [5.764, 9.411, 23.947], [8.203, 5.915, 23.886], [1.548, 9.432, 20.006], [8.173, 7.659, 21.932], [6.786, 9.377, 20.15], [9.316, 4.136, 18.257], [5.442, 0.662, 22.132], [0.118, 2.444, 18.785], [5.355, 9.373, 18.743], [6.561, 7.735, 18.167], [9.328, 7.651, 18.34], [7.892, 0.883, 15.812], [1.081, 7.951, 15.976], [2.0, 10.053, 10.016], [7.515, 3.916, 15.262], [2.97, 0.707, 15.779], [4.947, 3.502, 13.784], [5.774, 3.942, 15.562], [10.391, 3.926, 14.955], [0.315, 6.211, 16.365], [0.358, 8.487, 11.353], [7.44, 1.888, 11.505], [0.032, 9.42, 16.454], [4.621, 7.605, 13.993], [8.034, 6.832, 15.875]]}, "structure_after_r2SCAN": {"cell_angstrom": [10.5, 10.5, 29.0], "elements": "O O O O O Si Si O Si Si Si O Si Si O O O Si O Si Si O O Si Si Si O O O O O Si O O O O O O O O Si O O O Si O O O O O O O O Si O O O Si Si O Si Si Si O Si O Si O O O O O Hf O O O Hf O Hf O O O O O O O Hf O O O Hf Hf O O O O Hf O O O O O O Hf Hf O Hf O Hf O O Hf O O Hf Hf O O Hf O Hf O Hf O Hf O Hf O O Hf O Hf O O Hf O O O O O O O Hf Hf O O Rb Nb O O Rb O Nb Rb O O Rb O Rb Rb", "tags": "1010110000001111001011010011000100110011101000010101110010110100101101102112222212121122122122212121111111122221112221122112111222121212212112111111111111111111", "positions_angstrom": [[9.288, 4.646, 10.054], [6.463, 9.793, 5.037], [8.385, 5.814, 12.086], [7.145, 3.904, 5.418], [5.76, 5.336, 12.18], [9.298, 0.827, 8.756], [5.062, 9.721, 5.875], [4.737, 3.018, 5.961], [2.286, 0.317, 5.954], [1.471, 7.931, 7.223], [6.609, 5.971, 8.31], [3.157, 4.156, 7.691], [2.112, 5.665, 11.516], [9.58, 4.732, 11.675], [1.11, 8.031, 8.789], [3.144, 4.681, 12.299], [5.326, 6.929, 7.935], [5.747, 4.28, 6.152], [2.472, 7.149, 12.052], [3.699, 2.698, 7.151], [0.722, 9.175, 9.842], [3.916, 0.991, 10.925], [3.79, 0.089, 5.318], [4.676, 4.127, 12.244], [8.681, 3.822, 5.986], [6.807, 9.943, 8.304], [9.914, 10.046, 9.499], [4.432, 8.968, 11.048], [4.597, 8.189, 5.765], [6.177, 4.528, 7.703], [0.676, 4.201, 8.33], [3.973, 2.267, 9.938], [8.748, 3.639, 7.605], [8.982, 10.395, 5.098], [0.567, 5.416, 11.855], [6.823, 5.894, 9.878], [1.889, 9.407, 6.666], [8.011, 6.479, 7.589], [9.749, 2.18, 9.509], [7.664, 0.794, 8.721], [2.15, 4.241, 8.951], [4.516, 2.015, 8.369], [4.878, 3.312, 10.819], [9.978, 0.842, 7.314], [9.97, 1.032, 5.698], [5.452, 10.163, 7.414], [8.366, 7.775, 5.275], [2.469, 2.89, 9.815], [2.732, 6.909, 6.971], [0.558, 7.936, 13.751], [0.962, 0.732, 5.09], [2.727, 8.195, 15.419], [2.389, 9.686, 12.511], [1.412, 8.325, 12.482], [9.45, 2.54, 5.339], [2.49, 1.681, 6.828], [6.615, 7.699, 11.815], [7.912, 9.303, 5.616], [6.075, 9.138, 11.244], [6.583, 9.163, 9.671], [9.066, 6.73, 6.33], [6.942, 6.178, 11.451], [4.341, 6.862, 6.626], [4.889, 5.607, 5.721], [3.234, 10.036, 11.12], [9.337, 5.275, 5.648], [9.74, 3.679, 8.874], [6.477, 10.242, 12.266], [0.046, 7.358, 6.66], [2.387, 5.513, 9.915], [9.518, 3.396, 12.462], [7.828, 9.237, 7.25], [9.454, 9.142, 21.961], [1.442, 5.669, 19.468], [5.235, 2.009, 16.015], [0.066, 0.392, 21.682], [6.785, 7.392, 23.052], [5.634, 2.142, 23.491], [4.194, 2.14, 21.972], [2.826, 9.134, 23.434], [9.175, 9.177, 19.778], [0.382, 5.643, 23.497], [1.431, 2.161, 19.76], [5.634, 5.646, 23.491], [5.403, 5.454, 15.861], [9.186, 0.505, 17.876], [6.786, 3.893, 23.057], [2.824, 5.637, 23.445], [3.948, 0.288, 17.88], [0.067, 3.891, 21.685], [9.451, 2.143, 21.964], [2.591, 7.403, 19.356], [2.789, 0.391, 21.486], [5.314, 3.89, 21.675], [2.825, 2.133, 23.45], [3.94, 9.126, 19.854], [9.452, 5.643, 21.96], [3.994, 3.878, 17.868], [0.382, 2.14, 23.501], [1.212, 3.778, 17.78], [6.69, 2.142, 19.516], [3.946, 2.114, 19.774], [9.193, 5.603, 19.764], [5.217, 2.058, 18.103], [0.004, 5.606, 18.047], [3.995, 7.399, 17.904], [-0.044, 9.262, 18.159], [5.316, 7.389, 21.666], [4.197, 5.638, 21.971], [2.792, 7.378, 21.486], [8.073, 2.146, 23.429], [7.838, 7.363, 19.316], [6.446, 0.248, 17.791], [3.95, 5.634, 19.777], [1.534, 7.388, 23.07], [1.532, 3.887, 23.077], [8.042, 3.892, 21.472], [1.255, 7.529, 17.723], [5.2, 5.661, 17.99], [8.042, 0.396, 21.472], [6.783, 0.393, 23.055], [6.674, 5.606, 19.399], [2.57, 0.405, 19.375], [8.073, 9.143, 23.422], [2.614, 3.904, 19.338], [9.181, 2.177, 19.851], [7.797, 0.378, 19.36], [2.789, 3.88, 21.493], [0.383, 9.14, 23.498], [4.199, 9.139, 21.963], [6.473, 3.784, 17.562], [1.534, 0.388, 23.073], [1.192, 0.531, 17.808], [0.07, 7.393, 21.676], [7.818, 3.888, 19.271], [5.634, 9.142, 23.484], [8.074, 5.646, 23.424], [1.433, 9.174, 19.582], [8.044, 7.39, 21.469], [6.668, 9.1, 19.717], [9.235, 3.871, 17.808], [5.312, 0.392, 21.67], [0.029, 2.171, 18.354], [5.264, 9.099, 18.304], [6.484, 7.501, 17.696], [9.246, 7.377, 17.89], [7.77, 0.434, 15.302], [1.033, 7.704, 15.679], [2.096, 10.037, 9.962], [7.59, 3.532, 14.914], [2.862, 0.54, 15.329], [4.982, 3.358, 13.608], [5.901, 3.665, 15.418], [10.502, 3.48, 14.878], [0.281, 5.93, 15.956], [0.37, 8.513, 11.26], [7.4, 2.082, 11.595], [-0.061, 9.168, 16.075], [4.694, 7.39, 13.956], [8.098, 6.607, 15.266]]}, "run_times": ["melt and quench of 2 cells with the learned potential PET-MAD, 64 runs (160 atoms): 2,134 to 6,205 s each on 4 vCPUs (AMD EPYC, Intel Xeon).", "r²SCAN relaxation, 126 runs (160 atoms): 122 to 906 s each on 16 vCPUs (AMD EPYC, Intel Xeon).", "HSE06 single point, 4 runs (160 atoms): 405 to 897 s each on 16 vCPUs (AMD EPYC, Intel Xeon)."]}